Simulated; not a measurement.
{"formula": "CuScSnSe3", "space_group": "P2_1/m", "property": "band gap", "method": {"name": "HSE06, without phonons or spin–orbit coupling, but for the values that name the coupling", "program": "dft", "known_error": "In our tests on 80 compounds of Cu or Ag, HSE06 missed the measured gap by 0.35 eV on average, and was usually too narrow."}, "notes": ["The change that spin–orbit coupling makes to the gap is from HSE06 made self-consistent with it.", "Coordinates of k are in the reciprocal axes of the conventional cell."], "structure": {"cell": {"a": 4.007, "b": 10.184, "c": 6.933, "beta": 106.37}, "sites": [["Cu", "2e", 0.4325, 0.25, 0.9379], ["Sc", "2a", 0, 0, 0], ["Sn", "2e", 0.607, 0.25, 0.5147], ["Se", "2e", 0.0552, 0.25, 0.1539], ["Se", "4f", 0.3712, 0.0551, 0.7313]], "relaxed_in": "r²SCAN", "starting_structure": "a calculated one from the Alexandria database"}, "values": {"band_gap_eV": 1.37, "gap_type": "indirect", "valence_top_at": "Γ", "conduction_bottom_at": "zone-boundary point k = (0.5, 0, 0)", "least_direct_gap_eV": 1.86, "least_direct_gap_at": "zone-boundary point k = (0, 0, 0.5)", "band_gap_with_spin_orbit_eV": 1.33, "least_direct_gap_with_spin_orbit_eV": 1.79}, "ground_state": {"method": "r²SCAN", "program": "dft", "energy_above_hull_meV_per_atom": 37, "band_gap_eV": 0.9, "band_gap_with_spin_orbit_eV": 0.87, "magnetic_order": "none"}, "run_times": {"this_property": ["HSE06 single point with band energies (12 atoms, 56 k-points, bands at 5 k-points): 25 s on 16 vCPUs (AMD EPYC).", "HSE06 single point, 2 runs (12 atoms): 10 s (16 k-points) and 23 s (56 k-points) on 16 vCPUs (AMD EPYC).", "HSE06+SOC single point (12 atoms, 16 k-points): 94 s on 16 vCPUs (AMD EPYC).", "Together these used 41 vCPU-minutes."]}}